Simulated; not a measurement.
{"formula": "La2Ni15Au2", "space_group": "R-3m", "property": "electric field gradients and quadrupole couplings", "method": {"name": "r²SCAN", "program": "our DFT code", "known_error": "These runs use our DFT code's usual PAW data, as the ground state did."}, "notes": ["The gradients are for atoms at rest. Vzz is the tensor's principal value of largest size. A coupling is the size of eQVzz/h, for the isotope's tabulated quadrupole moment Q (Stone, IAEA, INDC(NDS)-0833, 2021). A site's number counts its element's sites in the structure's order.", "Spin–orbit coupling is left out, which can move the gradients at and beside Au. In our tests it moved some heavy elements' by next to nothing, and Bi's in Bi₂Se₃ by over half.", "The gradients are those of the magnetic state, whose order, uneven filling of the orbitals or slight distortion can give a site a gradient or an asymmetry that the structure's symmetry forbids. Where it makes a site's atoms differ, the largest is given. An NQR line leaves out the hyperfine field of that order, which would split it.", "The remaining notes are on the crystal's structure and ground state.", "r²SCAN can give a metal moments that are too large, or that the real one lacks, and can choose the wrong order."], "caution": "Some of these results are doubtful; see the notes after them.", "structure": {"cell": {"a": 8.499, "c": 12.263}, "sites": [["La", "6c", 0, 0, 0.3488], ["Ni", "9d", 0.5, 0, 0.5], ["Ni", "18f", 0.2944, 0, 0], ["Ni", "18h", 0.168, 0.832, 0.1778], ["Au", "6c", 0, 0, 0.1075]], "relaxed_in": "r²SCAN", "starting_structure": "a guess, made by putting other elements into a known structure and scaling its cell"}, "values": {"sites": {"La": {"Vzz_1e21_V_per_m2": 3.58, "asymmetry": 0.0, "isotope": "139La", "quadrupole_coupling_size_MHz": 17.8, "highest_NQR_line_MHz": 3.82}, "Ni1": {"Vzz_1e21_V_per_m2": 1.3, "asymmetry": 0.5, "isotope": "61Ni", "quadrupole_coupling_size_MHz": 5.08, "highest_NQR_line_MHz": 2.64}, "Ni2": {"Vzz_1e21_V_per_m2": 2.09, "asymmetry": 0.16, "isotope": "61Ni", "quadrupole_coupling_size_MHz": 8.2, "highest_NQR_line_MHz": 4.12}, "Ni3": {"Vzz_1e21_V_per_m2": 0.99, "asymmetry": 0.18, "isotope": "61Ni", "quadrupole_coupling_size_MHz": 3.88, "highest_NQR_line_MHz": 1.95}, "Au": {"Vzz_1e21_V_per_m2": 15.8, "asymmetry": 0.0, "Vzz_axis": "along c (towards a neighbouring Au)", "isotope": "197Au", "quadrupole_coupling_size_MHz": 208, "highest_NQR_line_MHz": 104}}}, "ground_state": {"method": "r²SCAN", "program": "our DFT code", "energy_above_hull_meV_per_atom": 103, "magnetic_order": "ferromagnetic"}, "notes_on_the_results": {"notes": ["By Löwdin's projections in our DFT code, Au's d orbitals hold 9.64 electrons, and dxy + dx²−y² − (dxz + dyz)/2 − dz² is −0.01, with z along the axis of Vzz. These counts move charge from anions to cations, so they compare only between sites with like neighbours, and to about 0.03 electron. A positive imbalance makes Vzz more positive, but uneven p orbitals, which aren't counted, often outweigh it.", "The gradient at Au is less sure than the known error says. Those of linear gold(I) were 11 to 38% too small, and those of square-planar gold(III) up to 1.9 mm/s off, most of all where the measured one is near zero.", "The gradient at Ni1, Ni2 and Ni3 is less sure than the known error says. In our repeats of gradients over 0.3 × 10²¹ V/m² that passed our other checks, our DFT code's and VASP's sizes differed by over a quarter at 17 of 48 sites of Ni, against 4% of the sites of most other elements.", "At La, Ni1, Ni2 and Ni3, a coarser mesh of k-points may change the gradient by up to a quarter, or by 0.04 × 10²¹ V/m² where it is small."]}, "run_times": {"this_property": ["Our DFT code, r²SCAN single point with electric field gradients (19 atoms, 864 k-points, spin-polarised): 4.2 min on 16 vCPUs (Intel Xeon).", "Our DFT code, r²SCAN single point with electric field gradients on a coarser k-mesh as a check (19 atoms, 400 k-points, spin-polarised): 3.4 min on 16 vCPUs (Intel Xeon).", "Our DFT code, r²SCAN single point (19 atoms, 400 k-points, spin-polarised): 98 s on 16 vCPUs (Intel Xeon).", "Together these used 2.4 vCPU-hours."]}}